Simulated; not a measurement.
{"material": "amorphous SiO₂/largely crystalline HfO₂ with an oxide layer of 50% Ag and 50% Sr, at 10.9×10¹⁴ cations/cm²", "family": "thinner and thicker dipole layers between amorphous silica and largely crystalline hafnia", "design": {"dopant": "Ag", "codopant": "Sr", "share": 50, "cations": 12}, "added_cations_1e14_per_cm2": {"Ag": 5.44, "Sr": 5.44}, "method": "Learned potentials made this structure. NEP89 quenched the two films, and PET-MAD relaxed them, and then, with every mass set to 25 u, melted the middle of the stack at 5000 K, held it at 3200 K for 4.5 ps, cooled it to 1400 K in 9 ps and then to 100 K, and relaxed it. r²SCAN at 500 eV (PAW, Γ point, dipole correction) then relaxed it for up to 12 steps, towards 0.12 eV/Å. Atoms tagged 0 stayed where the potentials put them, and those tagged 2 moved as one body. The undoped stacks' and crystalline oxides' values were calculated beforehand in the DFT code, with the same PAW files. A threshold shift is the vacuum step of a blank, which is the same stack with a layer of HfO₂, less this stack's. The blank's layer has as many cations as this one. What HSE06 adds to the blank is taken from a blank with eight. No cell was tested for whether bonds still join the silica to the hafnia.", "check_against_measurements": "At this dose the method failed its check. With La, Al and Y, mean shifts from the blank were 0.37 V off, where predicting no shift gives 0.29, though the three came out in the measured order. From the stack with no layer, which wasn't the check's zero, they were 0.20 V off. The measured values were interpolated or scaled from other doses, and the other elements and quantities are unchecked at this one. No measured shift was compared for Ag. Measured with Sr alone, in other stacks: the most negative of five caps of unknown dose (Kirsch et al., Applied Physics Letters, 2008), whose shifts were 0.25 to 0.6 V in size (Sivasubramani et al., VLSI Symposium 2007).", "limits": "There is no silicon channel, gate metal or fixed charge, and the layer was put at the interface by hand. The potentials have no explicit long-range electrostatics. PET-MAD's energies favour large dipoles more than r²SCAN's do, so it probably exaggerates differences between layers. The slab's free faces can set its gap. The melt's height is fixed by an assumed volume for each oxide, which the added thickness mostly repeats.", "note": "This is one small glass. Its step scatters from glass to glass by 0.6 to 1.2 V, depending on the layer, so only the mean of many is a prediction. A state's shares are as the DFT code divides it among the atoms, and another division would give other shares.", "zero_of_the_shifts": "The blank only adds HfO₂ to HfO₂, which should shift nothing, yet its vacuum step lies 0.41 ± 0.05 V from that of the stack with no layer, for an unknown cause. So the zero of these shifts is unsure by about that much, and those from the blank were mostly more negative than the measured ones.", "threshold_shift_of_all_cells_V": {"mean": -1.502, "standard_error": 0.084, "cells": 121, "mean_from_the_stack_with_no_layer": -1.075}, "r2SCAN": {"vacuum_step_hafnia_less_silica_eV": 1.368, "slab_gap_eV": 2.541, "highest_filled_state_shares": {"Si": 0.0, "O": 0.94, "Hf": 0.05, "Ag": 0.0, "Sr": 0.0}, "lowest_empty_state_shares": {"Si": 0.06, "O": 0.46, "Hf": 0.01, "Ag": 0.43, "Sr": 0.04}, "threshold_shift_V": -2.107, "largest_force_left_eV_per_angstrom": 0.098, "dopants": {"Ag": {"effective_coordination_number": 2.64, "oxygen_bond_angstrom": 2.249, "share_of_its_oxygens_on_Si": 0.73, "share_of_its_oxygens_on_Hf": 0.4}, "Sr": {"effective_coordination_number": 5.7, "oxygen_bond_angstrom": 2.537, "share_of_its_oxygens_on_Si": 0.5, "share_of_its_oxygens_on_Hf": 0.62}}, "Si_O_Si_bridges": 42, "oxygens_on_one_Si": 13, "O_O_bonds": 0}, "structure_from_the_learned_potentials": {"cell_angstrom": [10.5, 10.5, 31.0], "elements": "Si O O Si Si Si Si O O Si Si O Si O O O O O O Si O O Si O O O O Si O Si O Si O O O O O O Si O O O Si O Si O Si Si O Si O Si Si O O Si O O O O O O O Si O Si O O O O O O O O O O Hf O O O O O O Hf Hf O Hf Hf Hf Hf O Hf O O Hf Hf Hf O O O O O O Hf Hf O O O O O O O Hf O O Hf O O O O O Hf O Hf O O O O O O O Hf O Hf O Hf Hf O O O Hf O Hf Hf O Ag O O O Ag Sr Sr Sr Ag O O Sr Ag O Ag Sr Sr Ag O O", "tags": "111001111100101010001101100110101000101010111000011100101001101101110101111211211211111112111211211121221121112122111221211122121221121121112211111111111111111111111", "positions_angstrom": [[6.763, 8.865, 15.829], [4.368, 4.857, 10.584], [0.631, 5.887, 13.902], [3.596, 3.694, 6.697], [5.059, 10.08, 8.517], [4.093, 5.861, 11.806], [1.453, 5.113, 12.772], [5.941, 10.056, 16.596], [8.344, 1.996, 16.122], [1.962, 9.807, 12.593], [6.963, 6.134, 8.284], [6.933, 4.547, 8.575], [9.891, 9.692, 11.159], [4.485, 0.013, 5.306], [4.751, 7.275, 11.502], [4.47, 0.942, 7.82], [2.334, 0.884, 12.204], [0.477, 1.61, 7.964], [4.698, 9.013, 7.369], [1.615, 8.083, 7.156], [2.191, 3.868, 13.514], [10.31, 5.865, 9.424], [4.222, 6.594, 6.65], [0.48, 4.406, 11.651], [9.022, 3.765, 10.189], [10.227, 4.294, 7.306], [6.672, 10.283, 8.683], [4.754, 9.036, 11.411], [4.37, 2.476, 13.064], [5.058, 1.201, 6.303], [4.475, 5.093, 13.267], [3.952, 9.093, 5.905], [9.972, 0.05, 9.781], [4.401, 7.62, 5.369], [2.312, 8.982, 5.946], [0.42, 6.954, 7.083], [8.302, 2.627, 13.601], [8.428, 6.353, 7.582], [4.583, 3.472, 9.782], [5.656, 6.439, 7.392], [0.902, 9.204, 11.513], [4.059, 3.789, 8.244], [3.838, 1.469, 11.896], [3.734, 2.273, 10.481], [7.561, 3.386, 9.474], [4.502, 2.638, 5.853], [7.608, 0.792, 7.784], [0.862, 3.185, 7.781], [8.03, 2.126, 8.656], [7.419, 7.713, 11.018], [3.363, 8.981, 12.382], [0.078, 4.419, 10.086], [9.959, 5.845, 7.822], [2.048, 3.235, 6.68], [8.904, 8.413, 10.941], [10.395, 0.1, 8.217], [6.959, 7.111, 9.576], [1.39, 3.783, 9.207], [3.802, 5.15, 6.048], [4.4, 9.459, 9.854], [4.931, 0.272, 11.925], [8.996, 0.065, 7.355], [6.744, 3.957, 15.419], [3.779, 3.703, 13.982], [0.916, 9.347, 7.956], [8.202, 3.275, 15.129], [6.158, 2.998, 10.241], [9.385, 0.157, 12.353], [6.688, 1.162, 6.468], [2.479, 6.087, 12.004], [2.917, 7.122, 7.564], [7.471, 6.5, 12.073], [3.455, 0.736, 16.824], [1.522, 0.964, 21.484], [1.502, 3.631, 21.032], [6.797, 0.338, 25.694], [8.205, 4.109, 20.283], [2.627, 5.8, 15.699], [8.727, 6.114, 24.054], [9.504, 7.44, 19.107], [2.635, 9.917, 19.158], [9.991, 4.074, 23.312], [0.876, 2.766, 15.972], [4.284, 9.77, 17.874], [3.119, 6.1, 17.624], [9.298, 2.503, 20.742], [2.5, 2.501, 17.134], [5.45, 6.795, 21.052], [0.236, 2.452, 22.176], [5.325, 5.914, 24.563], [2.063, 6.816, 19.297], [5.608, 2.561, 22.876], [4.985, 0.578, 19.301], [3.638, 9.506, 24.522], [5.874, 10.082, 20.887], [10.315, 6.019, 22.727], [7.664, 7.692, 23.347], [0.891, 8.677, 21.157], [7.595, 10.11, 19.811], [9.734, 10.087, 17.47], [6.709, 4.916, 25.537], [4.821, 5.324, 18.111], [0.429, 7.615, 23.818], [5.557, 9.957, 24.503], [2.638, 8.408, 20.49], [3.38, 8.095, 17.104], [7.471, 2.781, 23.604], [6.266, 6.136, 22.802], [3.832, 10.368, 21.606], [9.163, 7.684, 22.012], [2.049, 2.577, 23.438], [4.861, 8.413, 19.754], [2.801, 0.649, 23.266], [6.123, 7.985, 24.674], [6.895, 3.368, 18.709], [8.52, 8.962, 18.523], [3.611, 7.647, 22.124], [6.442, 0.37, 22.886], [4.683, 4.201, 23.54], [9.276, 4.449, 18.519], [3.571, 6.646, 25.065], [2.862, 4.163, 22.34], [6.473, 8.42, 21.806], [2.93, 1.322, 20.051], [8.606, 9.372, 23.965], [9.95, 0.906, 23.409], [6.532, 3.352, 21.224], [8.962, 2.501, 25.643], [6.751, 5.718, 19.997], [1.898, 5.74, 23.031], [4.518, 1.392, 24.09], [0.147, 5.843, 19.012], [4.129, 5.237, 20.926], [8.239, 1.03, 24.524], [0.106, 6.417, 16.928], [10.274, 9.315, 22.758], [8.363, 4.157, 24.738], [9.793, 5.378, 20.845], [1.495, 1.727, 18.644], [4.118, 2.566, 21.341], [2.521, 7.773, 23.821], [1.516, 9.704, 23.57], [5.169, 3.916, 19.731], [0.743, 4.855, 15.837], [3.866, 3.295, 15.521], [10.36, 2.169, 12.214], [6.455, 8.956, 11.534], [8.032, 9.421, 14.942], [1.49, 9.624, 14.105], [9.218, 6.626, 13.297], [7.119, 0.429, 13.042], [3.283, 7.847, 14.653], [10.103, 0.519, 15.077], [1.166, 9.022, 17.519], [5.746, 7.987, 14.938], [9.269, 4.476, 15.378], [7.281, 5.494, 17.419], [6.474, 5.974, 14.478], [1.678, 4.576, 17.781], [9.607, 7.897, 15.722], [5.849, 2.096, 16.885], [9.642, 1.966, 18.306], [7.717, 4.377, 12.464], [7.385, 8.008, 17.121], [3.864, 2.825, 18.667]]}, "structure_after_r2SCAN": {"cell_angstrom": [10.5, 10.5, 31.0], "elements": "Si O O Si Si Si Si O O Si Si O Si O O O O O O Si O O Si O O O O Si O Si O Si O O O O O O Si O O O Si O Si O Si Si O Si O Si Si O O Si O O O O O O O Si O Si O O O O O O O O O O Hf O O O O O O Hf Hf O Hf Hf Hf Hf O Hf O O Hf Hf Hf O O O O O O Hf Hf O O O O O O O Hf O O Hf O O O O O Hf O Hf O O O O O O O Hf O Hf O Hf Hf O O O Hf O Hf Hf O Ag O O O Ag Sr Sr Sr Ag O O Sr Ag O Ag Sr Sr Ag O O", "tags": "111001111100101010001101100110101000101010111000011100101001101101110101111211211211111112111211211121221121112122111221211122121221121121112211111111111111111111111", "positions_angstrom": [[6.859, 9.105, 15.831], [4.543, 4.93, 10.513], [0.75, 6.2, 13.771], [3.596, 3.694, 6.697], [5.059, 10.08, 8.517], [4.106, 5.919, 11.708], [1.443, 5.26, 12.696], [6.044, 10.36, 16.484], [8.45, 2.21, 16.004], [1.92, 9.891, 12.564], [6.963, 6.134, 8.284], [6.933, 4.547, 8.575], [9.828, 9.764, 11.169], [4.485, 0.013, 5.306], [4.72, 7.357, 11.461], [4.47, 0.942, 7.82], [2.291, 0.944, 12.14], [0.477, 1.61, 7.964], [4.698, 9.013, 7.369], [1.615, 8.083, 7.156], [2.157, 4.084, 13.588], [10.322, 5.872, 9.414], [4.222, 6.594, 6.65], [0.436, 4.456, 11.666], [9.033, 3.776, 10.163], [10.227, 4.294, 7.306], [6.672, 10.283, 8.683], [4.709, 9.106, 11.398], [4.264, 2.585, 13.036], [5.058, 1.201, 6.303], [4.476, 5.196, 13.182], [3.952, 9.093, 5.905], [9.96, 0.073, 9.766], [4.401, 7.62, 5.369], [2.312, 8.982, 5.946], [0.42, 6.954, 7.083], [7.856, 2.72, 13.506], [8.428, 6.353, 7.582], [4.614, 3.497, 9.77], [5.656, 6.439, 7.392], [0.825, 9.259, 11.547], [4.059, 3.789, 8.244], [3.786, 1.537, 11.885], [3.716, 2.347, 10.47], [7.572, 3.388, 9.474], [4.502, 2.638, 5.853], [7.608, 0.792, 7.784], [0.862, 3.185, 7.781], [8.03, 2.126, 8.656], [7.38, 7.771, 11.008], [3.304, 9.034, 12.339], [0.083, 4.43, 10.091], [9.959, 5.845, 7.822], [2.048, 3.235, 6.68], [8.85, 8.484, 10.925], [10.395, 0.1, 8.217], [6.952, 7.129, 9.562], [1.39, 3.783, 9.207], [3.802, 5.15, 6.048], [4.354, 9.519, 9.84], [4.881, 0.337, 11.935], [8.996, 0.065, 7.355], [7.008, 4.344, 15.476], [3.764, 3.855, 13.945], [0.916, 9.347, 7.956], [8.27, 3.434, 14.955], [6.167, 2.962, 10.215], [9.298, 0.262, 12.318], [6.688, 1.162, 6.468], [2.483, 6.009, 11.73], [2.917, 7.122, 7.564], [7.407, 6.579, 12.076], [3.57, 0.934, 16.816], [1.678, 1.193, 21.471], [1.678, 3.854, 20.991], [6.963, 0.578, 25.658], [8.357, 4.307, 20.281], [2.7, 6.052, 15.649], [8.893, 6.354, 24.018], [9.623, 7.571, 18.947], [2.8, 10.131, 19.142], [10.157, 4.314, 23.277], [0.975, 2.905, 15.999], [4.456, 10.0, 17.877], [3.268, 6.281, 17.57], [9.452, 2.712, 20.73], [2.596, 2.671, 17.159], [5.608, 7.032, 21.034], [0.399, 2.694, 22.167], [5.491, 6.154, 24.528], [2.161, 7.021, 19.189], [5.77, 2.802, 22.863], [5.167, 0.818, 19.248], [3.803, 9.746, 24.486], [6.034, 10.321, 20.871], [10.478, 6.264, 22.691], [7.83, 7.932, 23.312], [1.082, 8.885, 21.135], [7.755, 10.325, 19.757], [9.872, 10.257, 17.437], [6.875, 5.156, 25.502], [4.964, 5.5, 18.043], [0.595, 7.855, 23.782], [5.723, 10.197, 24.468], [2.791, 8.577, 20.418], [3.551, 8.292, 17.112], [7.637, 3.021, 23.568], [6.423, 6.376, 22.759], [4.015, 10.633, 21.56], [9.33, 7.922, 21.97], [2.215, 2.817, 23.403], [5.02, 8.646, 19.715], [2.967, 0.889, 23.23], [6.289, 8.225, 24.638], [7.026, 3.573, 18.698], [8.656, 9.154, 18.491], [3.775, 7.891, 22.075], [6.608, 0.61, 22.851], [4.849, 4.441, 23.505], [9.404, 4.569, 18.5], [3.736, 6.886, 25.03], [3.03, 4.406, 22.314], [6.642, 8.663, 21.765], [3.075, 1.553, 20.054], [8.772, 9.612, 23.929], [10.116, 1.146, 23.373], [6.684, 3.586, 21.204], [9.128, 2.741, 25.607], [6.896, 5.94, 19.968], [2.064, 5.98, 22.996], [4.683, 1.632, 24.054], [0.275, 5.966, 18.926], [4.275, 5.482, 20.876], [8.405, 1.27, 24.489], [-0.054, 6.36, 16.746], [10.446, 9.555, 22.742], [8.529, 4.397, 24.703], [9.966, 5.593, 20.78], [1.6, 1.911, 18.652], [4.28, 2.806, 21.313], [2.686, 8.013, 23.786], [1.682, 9.944, 23.534], [5.311, 4.124, 19.721], [0.887, 4.973, 15.687], [3.961, 3.517, 15.483], [9.878, 2.41, 12.29], [6.408, 9.024, 11.49], [8.181, 9.574, 14.982], [1.512, 9.768, 14.099], [9.105, 6.43, 13.383], [7.051, 0.392, 13.151], [3.342, 8.126, 14.693], [10.233, 0.676, 15.126], [1.324, 9.231, 17.499], [5.843, 8.294, 14.857], [9.583, 4.37, 14.744], [7.447, 5.774, 17.502], [6.45, 6.242, 14.58], [1.794, 4.788, 17.691], [9.651, 7.986, 15.627], [5.964, 2.385, 16.849], [9.725, 2.128, 18.298], [7.174, 4.454, 12.395], [7.375, 8.277, 17.172], [3.976, 3.05, 18.649]]}, "run_times": ["melt and quench of 2 cells with the learned potential PET-MAD, 64 runs (165 atoms): 2,866 to 7,043 s each on 4 vCPUs (AMD EPYC, Intel Xeon).", "r²SCAN relaxation, 124 runs (165 atoms): 115 to 1,288 s each on 16 vCPUs (AMD EPYC, Intel Xeon).", "HSE06 single point, 4 runs (165 atoms): 513 to 999 s each on 16 vCPUs (AMD EPYC, Intel Xeon)."]}